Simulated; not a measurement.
{"formula": "MgBeSi2P4", "space_group": "I-4", "property": "point defect", "of": {"defect": "Al on Be's site"}, "method": {"name": "r²SCAN supercell at one k-point, searched from several starting structures in PBEsol, corrected for its size, and set against HSE06's band edges", "program": "VASP 6.6.1, with our DFT code for the band edges and the permittivity, and pydefect 0.10.1 for the correction", "known_error": "Twenty donors' levels were 0.15 eV from measured ones on average, but the seven deeper than 0.1 eV were 0.4 off and the worst 1.4; formation energies were 0.5 eV off for Schottky and Frenkel pairs, nearly all in halides, and a like calculation of neutral oxygen vacancies was 0.8 eV off."}, "notes": ["Charges from +1 to −1 were calculated, in a supercell of 48 atoms whose images lie 10.0 Å apart. There, at one mean-value k-point, away from Γ, VASP relaxed seven defect structures with PBEsol, and then, with r²SCAN, the best at each charge that the defect held. A relaxation stops, often at its first step in the second functional, once it is predicted to gain under 4 meV more in the first or 8 meV in the second, and that gain is counted. One that runs out of steps may have up to 50 meV left. The size correction (after Kumagai and Oba) uses a static permittivity of 10.1 to 10.4 by axis.", "Only the nearest neighbours are listed, so longer bonds may be left out.", "The remaining notes are on the crystal's structure and ground state.", "The gap in r²SCAN is typically 20 to 30% too narrow, by our tests."], "caution": "Some of these results are doubtful; see the notes after them.", "structure": {"cell": {"a": 5.368, "c": 10.417}, "sites": [["Mg", "2a", 0, 0, 0], ["Be", "2c", 0, 0.5, 0.25], ["Si", "2b", 0, 0, 0.5], ["Si", "2d", 0, 0.5, 0.75], ["P", "8g", 0.2288, 0.2354, 0.3657]], "relaxed_in": "r²SCAN", "starting_structure": "a calculated one from the Open Quantum Materials Database"}, "values": {"host_band_gap_eV": 1.98, "stable_charges": [1, 0], "transition_levels": [{"charges": "+1/0", "above_valence_band_eV": 1.93, "below_conduction_band_eV": 0.05, "kind": "shallow donor"}], "formation_energy_with_fermi_level_at_valence_band_top_eV": {"+1": -1.41, "0": 0.52}, "formation_energy_with_fermi_level_in_mid_gap_eV": -0.42, "growth_for_these_energies": {"favours_the_defect": "most", "chemical_potentials_from_elements_at_0_K_eV": {"Al": -1.13, "Be": -1.09}, "in_equilibrium_with": ["the phases into which the crystal would decompose, in its place", "solid BeSiP₂ from the Materials Project", "solid AlP from the Materials Project", "solid SiP from the Materials Project"]}}, "ground_state": {"method": "r²SCAN", "program": "our DFT code", "energy_above_hull_meV_per_atom": 54, "magnetic_order": "none"}, "notes_on_the_results": {"notes": ["Aligned by the mean electrostatic potential, HSE06's valence-band top lies 0.33 eV below r²SCAN's, and its conduction-band bottom 0.07 eV above r²SCAN's, whose gap is 1.58 eV with the supercell's settings. Unless it is said below, a deep level stays put while those edges move, so its depth changes by that edge's shift.", "The level (+1/0) is shallow: no deeper state of its electron was found by a search that began in PBEsol, and a hydrogen-like model with a calculated band mass of 0.39 free-electron masses binds it by roughly 0.051 eV.", "At a charge of +1, it has 4 P at 2.37 Å, where Be had 4 P at 2.23 Å.", "These energies put the crystal 54 meV per atom above its competing phases of other formulas, so it is taken as level with them, which narrows the chemical potentials' range or fixes them.", "At a charge of −1 the extra electrons spread widely from each of the search's usual starting structures that settled in PBEsol, whose conduction band lies too low. So two distorted starting structures were relaxed again at a k-point where that band lies 0.21 eV higher. None gave a settled structure with those electrons localised in the gap. A DX centre isn't ruled out.", "With the Fermi level less than 1.41 eV above the valence-band top its energy is below zero, so it would form until it had pushed the Fermi level back. No growth is in equilibrium with so unstable a crystal. Its own atoms' chemical potentials are on average 0.05 eV higher than those that are used, and one element's may be many times that, which would shift the formation energies, but not the levels."]}, "run_times": {"this_property": ["Our DFT code, r²SCAN single point (8 atoms, 75 k-points): 4 s on 4 vCPUs (Intel Xeon 6975P-C).", "Our DFT code, HSE06 single point with band energies (8 atoms, 75 k-points, bands at 4 k-points): 44 s on 16 vCPUs (Intel Xeon).", "Our DFT code, r²SCAN single point with band energies (8 atoms, 128 k-points, bands at 4 k-points): 4 s on 4 vCPUs (AMD EPYC 9R45).", "Our DFT code, r²SCAN DFPT Γ-point phonons, permittivity and Born charges with their ground state (8 atoms, 5×5×5 k-mesh, further k-points of its own for the field's response): 52 s on 4 vCPUs (Intel Xeon 6975P-C).", "pydefect, finite-size charge corrections, 6 runs: 2 to 3 s each on 4 vCPUs, summing to 14 s.", "Its runs, timed or not, include those on the perfect crystal, and any on an element, but not those behind its hull of competing phases."]}}